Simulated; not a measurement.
{"formula": "BP", "space_group": "F-43m", "property": "a dopant's or impurity's charge states, levels and formation energy", "of": {"defect": "As on B's site"}, "series": ["Guests on B's site in BP (F-43m)", "As on B's site in different crystals"], "results": {"r²SCAN": {"method": {"name": "r²SCAN supercell at one k-point, searched from several starting structures in PBEsol, corrected for its size, and set against HSE06's band edges, with the energies of the states that are stable or nearly so from a larger supercell of 128 atoms at four k-points", "program": "VASP 6.6.1 for the supercells and the alignment of the band edges, and our DFT code for the host's permittivities, gap in HSE06 and competing phases, with our own scripts for the search, the relaxations and the size correction", "known_error": "As it's run here, against 16 measured levels of s and p elements on a site (12 in Si or Ge), this method was 0.09 eV off on average, or 7% of the gap (34% at worst), where guessing mid-gap is 31% off. That passed our mark. It gave no value for 2 more. The tests of the method as it's run here weren't blind: the calculation, and our rules for which values count, were refined after results on those cases had been seen, though nothing was fitted to them. Formation energies were checked only for 8 interstitial 3d metals in Si, and were 0.43 eV (16%) from measured ones on average, and mostly too low.", "formation_energies": "They are VASP's, all lowered by 0.01 eV, which is our DFT code's difference from it on single points at a charge of +1, each with its own elements. That is because VASP's PAW files here are lighter."}, "values": {"host_band_gap_in_HSE06_eV": 1.96, "stable_charges": [2, 1, 0], "further_charges_may_be_stable": true, "transition_levels": [{"charges": "+2/+1", "above_valence_band_eV": 0.98, "below_conduction_band_eV": 0.98}, {"charges": "+1/0", "above_valence_band_eV": 1.48, "below_conduction_band_eV": 0.48}], "formation_energy_with_fermi_level_at_valence_band_top_eV": {"+2": 1.48, "+1": 2.45, "0": 3.93}, "formation_energy_with_fermi_level_in_mid_gap_eV": 3.43, "growth_for_these_energies": {"favours_the_defect": "most", "chemical_potentials_from_elements_at_0_K_eV": {"As": 0.0, "B": -0.96}, "in_equilibrium_with": ["elemental As", "elemental P"]}, "unpaired_electrons": {"+2": 0, "+1": 1, "0": 0}, "capture_of_a_carrier": {"check_of_the_relaxation_energy": {"method": "r²SCAN in VASP, on its own structures, corrected for each cell's size", "in_the_first_supercell_at_one_k_point_eV": 0.09, "in_128_atoms_with_four_k_points_eV": 0.06}, "charge_before": 2, "captures": "electron", "zero_phonon_line_eV": 0.98, "relaxation_energy_eV": 0.09, "mean_phonon_energy_meV": 61, "huang_rhys_factor": 1.5, "classical_barrier_to_nonradiative_capture_eV": 2.22, "emission_peak_if_radiative_eV": 0.89, "emission_width_at_300_K_eV": 0.19}}, "bader_charges": {"method": "Bader's partition of r²SCAN's density in our DFT code, on VASP's structures and spins, in units of e. They are usually much smaller than formal charges.", "by_the_cell's_charge": {"+2": {"guest": 0.09, "atom_that_it_replaces": 0.67, "nearest_neighbours": [{"element": "P", "count": 4, "mean_charge": -0.68, "in_the_perfect_crystal": -0.67}]}, "+1": {"guest": 0.1, "atom_that_it_replaces": 0.67, "nearest_neighbours": [{"element": "P", "count": 4, "mean_charge": -0.75, "in_the_perfect_crystal": -0.67}]}, "0": {"guest": 0.11, "atom_that_it_replaces": 0.67, "nearest_neighbours": [{"element": "P", "count": 4, "mean_charge": -0.8, "in_the_perfect_crystal": -0.67}]}}}, "second_code": {"method": "Our DFT code repeated the stable states in r²SCAN as single points on VASP's structures and spins, with its own PAW files and its own energies of the elements. It then searched each for a lower electronic state, with the spin free and the atoms held. The structures, the band edges, any change in a larger supercell and any hydrogen-like estimate are taken from the first calculation, so those aren't checked.", "levels_above_valence_band": {"(+2/+1)": {"VASP_eV": 0.98, "dft_eV": 0.97, "difference_as_percent_of_the_gap": -0.4}, "(+1/0)": {"VASP_eV": 1.48, "dft_eV": 1.45, "difference_as_percent_of_the_gap": -1.3}}, "formation_energy_from_the_elements_in_mid_gap": {"VASP_eV": 4.41, "dft_eV": 4.4, "difference_as_percent": -0.2}, "search_by_charge": {"+2": "It found no state more than 0.05 eV lower.", "+1": "It found no state more than 0.05 eV lower.", "0": "It found no state more than 0.05 eV lower."}}, "g0w0": {"method": "Our DFT code ran G₀W₀ from r²SCAN, without spin–orbit coupling, on the host's own cell, with a k-mesh of 5×5×5, and on the defect's closed shells, with the supercell's 54 sites and one k-point. A closed shell's quasiparticle gives the level with the atoms held, and our own code corrects that for the cell's size, taking its charge as a point. VASP's energy of the relaxation that follows is added where an electron leaves, and subtracted where one arrives. A level that takes several electrons at once is the mean of its steps. These levels weren't converged in the cell's size or checked against measurements, and a d or f level can depend strongly on the functional from which G₀W₀ starts.", "host's_gap_eV": 2.15, "levels": {"(+2/+1)": {"r²SCAN's_level_as_percent_of_HSE06's_gap": 50, "G₀W₀'s_level_above_its_valence_band_eV": 1.07, "as_percent_of_its_gap": 50, "steps": [{"from_charge": 2, "to_charge": 1, "G₀W₀'s_level_with_the_atoms_held_eV": 1.21, "r²SCAN's_relaxation_energy_eV": 0.09, "change_in_a_larger_supercell_eV": -0.05}]}}}}, "HSE06": {"method": {"name": "HSE06 supercell at one k-point, with the atoms relaxed from where r²SCAN left them after a search in PBEsol, and corrected for its size, with r²SCAN's changes of energy in a larger supercell of 128 atoms at four k-points", "program": "Our DFT code, after the semilocal runs in VASP 6.6.1, with our own scripts for the search, the relaxations and the size correction", "known_error": "As it's run here, against 18 measured levels of s and p elements on a site (13 in Si or Ge), this method was 0.08 eV off on average, or 9% of the gap (36% at worst), and mostly too high, where guessing mid-gap is 32% off. That passed our mark. The tests of the method as it's run here weren't blind: the calculation, and our rules for which values count, were refined after results on those cases had been seen, though nothing was fitted to them."}, "values": {"host_band_gap_eV": 1.96, "stable_charges": [2, 1, 0], "further_charges_may_be_stable": true, "transition_levels": [{"charges": "+2/+1", "above_valence_band_eV": 1.0, "below_conduction_band_eV": 0.96}, {"charges": "+1/0", "above_valence_band_eV": 1.47, "below_conduction_band_eV": 0.49}], "capture_of_a_carrier": {"check_of_the_relaxation_energy": {"method": "r²SCAN in VASP, on its own structures, corrected for each cell's size", "in_the_first_supercell_at_one_k_point_eV": 0.11, "in_128_atoms_with_four_k_points_eV": 0.08}, "charge_before": 1, "captures": "hole", "zero_phonon_line_eV": 1.0, "relaxation_energy_eV": 0.11, "mean_phonon_energy_meV": 61, "huang_rhys_factor": 1.8, "classical_barrier_to_nonradiative_capture_eV": 1.85, "emission_peak_if_radiative_eV": 0.9, "emission_width_at_300_K_eV": 0.21}}}, "DD-RSH-CAM": {"method": {"name": "DD-RSH-CAM supercell at one k-point, with the atoms relaxed from where r²SCAN left them after a search in PBEsol, and corrected for its size, with r²SCAN's changes of energy in a larger supercell of 128 atoms at four k-points", "program": "Our DFT code, after the semilocal runs in VASP 6.6.1, with our own scripts for the search, the relaxations and the size correction", "known_error": "As it's run here, against 16 measured levels of s and p elements on a site (13 in Si or Ge), this method was 0.10 eV off on average, or 10% of the gap (42% at worst), and mostly too high, where guessing mid-gap is 31% off. That passed our mark. It gave no value for 2 more. The tests of the method as it's run here weren't blind: the calculation, and our rules for which values count, were refined after results on those cases had been seen, though nothing was fitted to them."}, "values": {"stable_charges": null, "transition_levels": null}}}, "agreement": "The functionals r²SCAN and HSE06 agree that this defect can turn positive (a donor level), and that it is stable at a charge of +2, +1 and 0. A level counts here however deep it is, and needn't dope the crystal. Further charges may be stable in each. The defect has no settled list of charges in DD-RSH-CAM. Of the levels that can be compared, (+2/+1) differs most: r²SCAN and HSE06 put it 50% and 51% of the way up their gaps, and differ by 1% of the gap. Levels that aren't settled in DD-RSH-CAM are left out of this comparison, and may differ more. These results aren't independent: the hybrids start from r²SCAN's structures and spins, or from each other's, and try no other charge, and r²SCAN takes HSE06's band edges.", "formation_energy_from_the_elements_in_mid_gap": {"about": "The guest comes from its element at 0 K, and any atom that it replaces returns to its own, so no compound limits their chemical potentials. The Fermi level is in the middle of HSE06's gap, and each method has its own lowest charge there. The elements have r²SCAN's structures and magnetic orders in each method, but for weak moments and moves worth under 0.05 eV, and any change that r²SCAN found in a larger supercell is added in each. Unless it's noted otherwise, the r²SCAN and rev-vdW-DF2 values are VASP's, shifted by our DFT code's difference from it on single points in r²SCAN. The HSE06 value comes from the same code and supercells as its levels, with no dispersion forces. The rev-vdW-DF2 value comes from single points in VASP on r²SCAN's structures and spins, at each charge within 0.5 eV of the lowest in r²SCAN. HSE06's and rev-vdW-DF2's formation energies haven't been checked against measurements. The charge in mid-gap is +1 in r²SCAN, +2 in HSE06, +1 in rev-vdW-DF2.", "r²SCAN": {"program": "VASP, shifted towards our DFT code", "charge": 1, "energy_eV": 4.4}, "HSE06": {"program": "our DFT code", "charge": 2, "energy_eV": 4.36, "by_charge_with_fermi_level_at_valence_band_top_eV": {"+2": 2.4, "+1": 3.4, "0": 4.87}}, "rev-vdW-DF2": {"program": "VASP, shifted towards our DFT code", "charge": 1, "energy_eV": 4.37}, "agreement": {"on_the_sign": "they agree", "spread_eV": 0.04, "spread_as_percent_of_the_mean_size": 1}}, "explaining_quantities": {"about": "These are for the first supercell, and the charges that came out stable, except those whose energy is only an estimate. Each functional relaxes from the last one's structure, and stops once it's predicted to gain under 8 meV more (16 in r²SCAN, after its first step), so distances may be a few hundredths of an Å off its own minimum, or still the last one's. One k-point can split bonds that should be equal, by as much as 6% for a soft centre in a narrow gap, and so a splitting of that size doesn't show a real distortion. A guest's move off its site may be false too. Orbitals are Kohn–Sham ones at the supercell's one k-point, which misses the band edges, and count from that functional's own valence-band top with no correction for the cell's charge, so they aren't transition levels. The nearest atoms needn't all be bonded.", "host_band_edges_on_r²SCAN's_structure_with_the_mean_potentials_aligned": {"r²SCAN": {"valence_band_top_eV": 0.0, "conduction_band_bottom_eV": 1.44}, "HSE06": {"valence_band_top_eV": -0.38, "conduction_band_bottom_eV": 1.58}}, "host_static_permittivity_in_r²SCAN_principal_values": [8.8, 8.8, 8.8], "r²SCAN": {"moments_and_shares": "within VASP's atomic spheres", "nearest_atoms_of_the_replaced_atom_Å": {"P": [1.96, 1.96, 1.97, 1.97]}, "by_charge": {"+2": {"nearest_atoms_Å": {"P": [2.21, 2.21, 2.22, 2.22]}, "guest_off_its_site_Å": 0.04, "largest_move_of_a_host_atom_Å": 0.27, "the_cell's_moment_μB": 0, "highest_filled_orbital": {"eV": -0.43, "percent_on_the_guest": 2}, "lowest_empty_orbital": {"eV": 1.36, "percent_on_the_guest": 17}}, "+1": {"nearest_atoms_Å": {"P": [2.22, 2.22, 2.23, 2.23]}, "guest_off_its_site_Å": 0.01, "largest_move_of_a_host_atom_Å": 0.28, "the_cell's_moment_μB": 1, "moment_on_the_guest_μB": 0.07, "highest_filled_orbital": {"eV": 1.17, "percent_on_the_guest": 19}, "lowest_empty_orbital": {"eV": 1.52, "percent_on_the_guest": 15}}, "0": {"nearest_atoms_Å": {"P": [2.24, 2.24, 2.26, 2.26]}, "guest_off_its_site_Å": 0.05, "largest_move_of_a_host_atom_Å": 0.33, "the_cell's_moment_μB": 0, "highest_filled_orbital": {"eV": 1.32, "percent_on_the_guest": 17}, "lowest_empty_orbital": {"eV": 1.96, "percent_on_the_guest": 8}}}}, "HSE06": {"moments_and_shares": "Hirshfeld's and Voronoi's, in our DFT code", "nearest_atoms_of_the_replaced_atom_Å": {"P": [1.96, 1.96, 1.97, 1.97]}, "by_charge": {"+2": {"no_atom_moved_in_this_functional": true, "nearest_atoms_Å": {"P": [2.21, 2.21, 2.22, 2.22]}, "guest_off_its_site_Å": 0.04, "largest_move_of_a_host_atom_Å": 0.27, "the_cell's_moment_μB": 0, "highest_filled_orbital": {"eV": -0.51, "percent_on_the_guest": 1}, "lowest_empty_orbital": {"eV": 1.94, "percent_on_the_guest": 8}}, "+1": {"nearest_atoms_Å": {"P": [2.24, 2.24, 2.24, 2.24]}, "guest_off_its_site_Å": 0.03, "largest_move_of_a_host_atom_Å": 0.3, "the_cell's_moment_μB": 1, "moment_on_the_guest_μB": 0.1, "highest_filled_orbital": {"eV": 1.37, "percent_on_the_guest": 10}, "lowest_empty_orbital": {"eV": 2.04, "percent_on_the_guest": 7}}, "0": {"nearest_atoms_Å": {"P": [2.25, 2.25, 2.27, 2.27]}, "guest_off_its_site_Å": 0.09, "largest_move_of_a_host_atom_Å": 0.36, "the_cell's_moment_μB": 0, "highest_filled_orbital": {"eV": 1.49, "percent_on_the_guest": 9}, "lowest_empty_orbital": {"eV": 2.53, "percent_on_the_guest": 4}}}}, "DD-RSH-CAM": {"moments_and_shares": "Hirshfeld's and Voronoi's, in our DFT code", "nearest_atoms_of_the_replaced_atom_Å": {"P": [1.96, 1.96, 1.97, 1.97]}, "by_charge": {"+2": {"is_settled": false, "no_atom_moved_in_this_functional": true, "nearest_atoms_Å": {"P": [2.21, 2.21, 2.22, 2.22]}, "guest_off_its_site_Å": 0.04, "largest_move_of_a_host_atom_Å": 0.27, "the_cell's_moment_μB": 0, "highest_filled_orbital": {"eV": -0.5, "percent_on_the_guest": 1}, "lowest_empty_orbital": {"eV": 1.96, "percent_on_the_guest": 7}}, "+1": {"is_settled": false, "nearest_atoms_Å": {"P": [2.24, 2.24, 2.24, 2.24]}, "guest_off_its_site_Å": 0.02, "largest_move_of_a_host_atom_Å": 0.29, "the_cell's_moment_μB": 1, "moment_on_the_guest_μB": 0.09, "highest_filled_orbital": {"eV": 1.29, "percent_on_the_guest": 9}, "lowest_empty_orbital": {"eV": 2.05, "percent_on_the_guest": 7}}, "0": {"is_settled": false, "nearest_atoms_Å": {"P": [2.26, 2.26, 2.26, 2.26]}, "guest_off_its_site_Å": 0.08, "largest_move_of_a_host_atom_Å": 0.35, "the_cell's_moment_μB": 0, "highest_filled_orbital": {"eV": 1.4, "percent_on_the_guest": 8}, "lowest_empty_orbital": {"eV": 2.51, "percent_on_the_guest": 4}}}}}, "structure": {"host": {"relaxed_in": "r²SCAN", "relaxed_by": "our DFT code", "cell": {"a": 4.536}, "sites": [["B", "4a", 0, 0, 0], ["P", "4c", 0.25, 0.25, 0.25]], "starting_structure": "a measured one from the Crystallography Open Database"}, "defect_in_r²SCAN": {"supercell_vectors_Å": [[-6.804, 0.0, 6.804], [0.0, 6.804, 6.804], [-6.804, 6.804, 0.0]], "the_16_nearest_atoms_from_the_guest_by_charge_Å": {"+2": [["P", 1.26, 1.26, 1.31], ["P", -1.26, -1.26, 1.31], ["P", 1.29, -1.3, -1.25], ["P", -1.29, 1.3, -1.25], ["B", -2.3, -0.01, -2.26], ["B", 2.3, 0.01, -2.26], ["B", -0.01, -2.3, -2.26], ["B", 0.01, 2.3, -2.26], ["B", -2.29, -2.29, 0.03], ["B", 2.29, 2.29, 0.03], ["B", -2.3, 2.3, 0.06], ["B", 2.3, -2.3, 0.06], ["B", -2.29, 0.02, 2.33], ["B", 2.29, -0.02, 2.33], ["B", -0.03, 2.29, 2.33], ["B", 0.03, -2.29, 2.33]], "+1": [["P", 1.28, -1.28, -1.29], ["P", -1.28, 1.28, -1.29], ["P", 1.3, 1.3, 1.26], ["P", -1.3, -1.3, 1.26], ["B", 0.01, -2.29, 2.28], ["B", -0.01, 2.29, 2.28], ["B", -2.29, 0.01, 2.28], ["B", 2.29, -0.01, 2.28], ["B", -2.29, 2.29, 0.02], ["B", 2.29, -2.29, 0.02], ["B", -0.01, -2.29, -2.3], ["B", -2.29, -0.01, -2.3], ["B", 2.29, 0.01, -2.3], ["B", 0.01, 2.29, -2.3], ["B", -2.3, -2.3, -0.01], ["B", 2.3, 2.3, -0.01]], "0": [["P", 1.27, -1.27, -1.33], ["P", -1.27, 1.27, -1.33], ["P", 1.34, 1.33, 1.23], ["P", -1.34, -1.34, 1.23], ["B", -0.01, 2.29, 2.24], ["B", -2.29, 0.0, 2.24], ["B", 0.01, -2.3, 2.24], ["B", 2.29, -0.01, 2.24], ["B", -2.29, 2.28, -0.03], ["B", 2.29, -2.29, -0.03], ["B", 2.3, 2.3, -0.06], ["B", -2.3, -2.31, -0.06], ["B", 0.01, 2.29, -2.34], ["B", 2.29, 0.0, -2.34], ["B", -2.29, -0.01, -2.34], ["B", 0.0, -2.29, -2.34]]}}}, "notes": {"on all the methods": ["Charges from +2 to 0 were calculated, in a supercell of 54 atoms whose images lie 9.6 Å apart. There, at one mean-value k-point, away from Γ, VASP relaxed 30 defect structures with PBEsol, and then, with r²SCAN, the best at each charge that the defect held. A relaxation stops, often at its first step in the second functional, once it is predicted to gain under 4 meV more in the first or 8 meV in the second (16 after its first step), and that gain is counted. One that runs out of steps may have up to 50 meV left. The size correction (after Kumagai and Oba) uses a static permittivity of 8.8. Of the structures in PBEsol, 20 began from random distortions, at charges of +2, +1 and 0. Where PBEsol left other forms near the best there, the lowest few were relaxed in r²SCAN too. That stage found no clearly lower state that is counted.", "Every value leaves out spin–orbit coupling, which in r²SCAN hardly changes the host's gap.", "The host was relaxed with its symmetry kept. On a coarser k-mesh that both codes took, VASP's gap with the supercell's PAW files differs from our DFT code's in HSE06 by −0.009 eV (−0.5%), and in DD-RSH-CAM by +0.012 eV (+0.6%).", "DD-RSH-CAM's share of exact exchange comes from the electronic permittivity in r²SCAN, and wasn't made self-consistent. Fitted to the screening in the random-phase approximation on r²SCAN's bands, its inverse range is 1.42 Å⁻¹.", "The search can still miss a lower structure. In 91 settled defects of a random sample, twelve further random starting structures at each charge that they held lowered the least energy at some Fermi level by over 0.1 eV in 11, in r²SCAN's first supercell. The median of those falls was 0.4 eV (17% of the gap), and the largest 1.9 eV. Counting unstable charges too, 27 of 424 states fell by over 0.1 eV. This record's values include no such further random structures.", "To scale any error here, 0.1 eV is 5.1% of this crystal's gap in HSE06. The tests and other runs of ours that the methods' notes cite mostly used earlier builds of the programs."], "on r²SCAN": ["Aligned by the mean electrostatic potential, HSE06's valence-band top lies 0.38 eV below r²SCAN's, and its conduction-band bottom 0.14 eV above r²SCAN's, whose gap is 1.44 eV with the supercell's settings. Unless it is said below, a deep level stays put while those edges move, so its depth changes by that edge's shift.", "With r²SCAN, VASP also relaxed the states that are stable or nearly so in a larger supercell, of 128 atoms whose images lie 12.8 Å apart, and corrected them likewise. That changed their energies by −0.03 eV at +2, −0.08 eV at +1 and −0.18 eV at 0. In that cell they and the perfect crystal were last relaxed with four k-points in place of one, which by itself changed their energies by up to 0.01 eV. The results include those changes, while the structures and the relaxation that follows a capture are the first cell's. Any other charge takes the change of the nearest one that was repeated. Counting from the valence-band top, the first cell alone gave (+2/+1) at 1.03 eV; (+1/0) at 1.58 eV. A still larger cell might move (+1/0) by up to as much again, either way.", "At a charge of +2, it has 4 P at 2.21 Å, where B had 4 P at 1.96 Å. At a charge of +1, with one unpaired electron and 56% of the atoms' spin on two P and one As, it has 4 P at 2.22 Å, where B had 4 P at 1.96 Å. At a charge of 0, it has 4 P at 2.25 Å, where B had 4 P at 1.96 Å.", "At a charge of +2 the defect can capture an electron from the conduction-band bottom, which frees 0.98 eV. The atoms then move, by 0.7 amu^½ Å in mass-weighted distance, and give 0.09 eV to phonons, so the emission peaks at 0.89 eV. By the forces that set off that motion, the phonons' mean energy is 61 meV, and so the Huang–Rhys factor is 1.5. That makes the band 0.17 eV wide at half its height in the cold, and 0.19 eV at 300 K. The two states' parabolas cross 2.2 eV up, which is the classical barrier to capture without light. Any error in HSE06's gap passes into these energies. Stiff modes rule the phonons' mean energy, so the Huang–Rhys factor is a lower bound. In our tests of an earlier version of this method in GaN, emission peaks were 0.15 to 0.9 eV too low, or 4 to 26% of its gap.", "No run was made at a negative charge, since the search stops where PBEsol shows no level of the defect's own for more electrons, so such a state isn't ruled out.", "The supercell's shape and volume were held, and the strain around this As reaches its images, so the formation energies may be too high or too low.", "The chemical potentials rest on energies at 0 K in r²SCAN, by our DFT code, of the elements, the host and any competing phases, each relaxed within its symmetry and searched for lower magnetic states in small cells. Those phases were picked from lists of known and predicted crystals by earlier calculations and learned potentials' estimates, so one may have been missed. Unmeasured cells that seem to be only the host with a little of the guest weren't counted.", "Only the nearest neighbours are listed, so longer bonds may be left out."], "on HSE06": ["Our DFT code then relaxed the perfect cell and three of the defect's structures in HSE06, on the same lattice. The perfect cell's atoms hardly moved. The valence-band top is the perfect cell's highest level, moved by HSE06's step from its k-point to the true top, and the gap of 2.0 eV is HSE06's by our DFT code.", "At each structure's end our DFT code searched for a lower electronic state, with the net spin free. The atoms were held in that search, so it can miss a state that is lower only once they have moved. For the states that count it found none more than 0.03 eV lower.", "With r²SCAN, VASP also relaxed the states that are stable or nearly so in a larger supercell, of 128 atoms whose images lie 12.8 Å apart, and corrected them likewise. That changed their energies by −0.03 eV at +2, −0.08 eV at +1 and −0.18 eV at 0. In that cell they and the perfect crystal were last relaxed with four k-points in place of one, which by itself changed their energies by up to 0.01 eV. HSE06 wasn't run in that cell, and its energies at those charges are given the same changes. A still larger cell might move a level by up to as much again, either way. Any other charge takes the change of the nearest one that was repeated.", "As the Fermi level rises through the gap, the defect's charge goes from +2 to +1, then 0. (+2/+1) lies 1.00 eV above the valence-band top and 0.96 eV below the conduction-band bottom. (+1/0) lies 1.47 eV above the valence-band top and 0.49 eV below the conduction-band bottom. No negative state was found to be stable in the gap.", "Counting from the valence-band top, the study from r²SCAN's energies, in the same gap, has (+2/+1) at 0.98 eV; (+1/0) at 1.48 eV.", "At a charge of +2, it has 4 P at 2.21 Å, where B had 4 P at 1.96 Å. At a charge of +1, with one unpaired electron and 41% of the atoms' spin on three P and one As, it has 4 P at 2.24 Å, where B had 4 P at 1.96 Å. At a charge of 0, it has 4 P at 2.26 Å, where B had 4 P at 1.96 Å.", "The defect's own relaxation in HSE06 gained 0.00 eV at +2, 0.01 eV at +1 and 0.02 eV at 0.", "At a charge of +1 the defect can capture a hole from the valence-band top, which frees 1.00 eV. The atoms then move, by 0.9 amu^½ Å in mass-weighted distance, and give 0.11 eV to phonons, so the emission peaks at 0.90 eV. By the forces that set off that motion, the phonons' mean energy is 61 meV, and so the Huang–Rhys factor is 1.8. That makes the band 0.19 eV wide at half its height in the cold, and 0.21 eV at 300 K. The two states' parabolas cross 1.8 eV up, which is the classical barrier to capture without light. Any error in HSE06's gap passes into these energies. Stiff modes rule the phonons' mean energy, so the Huang–Rhys factor is a lower bound. This hybrid's light, as it's calculated here, wasn't checked against measurement.", "No run was made at a negative charge, since the search stops where PBEsol shows no level of the defect's own for more electrons, so such a state isn't ruled out.", "Only the nearest neighbours are listed, so longer bonds may be left out."], "on DD-RSH-CAM": ["Our DFT code then relaxed the perfect cell and three of the defect's structures in DD-RSH-CAM, on the same lattice. The perfect cell's atoms hardly moved. The valence-band top is the perfect cell's highest level, moved by DD-RSH-CAM's step from its k-point to the true top, and the gap of 2.0 eV is DD-RSH-CAM's by our DFT code. DD-RSH-CAM's share of exact exchange falls from 100% at short range to 11% at long range, which is the inverse of the crystal's electronic permittivity, and is half way between at 0.3 Å.", "At each structure's end our DFT code searched for a lower electronic state, with the net spin free. The atoms were held in that search, so it can miss a state that is lower only once they have moved. For the states that count it found none more than 0.03 eV lower.", "With r²SCAN, VASP also relaxed the states that are stable or nearly so in a larger supercell, of 128 atoms whose images lie 12.8 Å apart, and corrected them likewise. That changed their energies by −0.03 eV at +2, −0.08 eV at +1 and −0.18 eV at 0. In that cell they and the perfect crystal were last relaxed with four k-points in place of one, which by itself changed their energies by up to 0.01 eV. DD-RSH-CAM wasn't run in that cell, and its energies at those charges are given the same changes. A still larger cell might move a level by up to as much again, either way. Any other charge takes the change of the nearest one that was repeated.", "Its levels in DD-RSH-CAM aren't settled, since at a charge of 0 a carrier has a wide orbital, which in so small a cell gains up to 0.2 eV too much by exchange with itself.", "Counting from the valence-band top, the study from r²SCAN's energies, in HSE06's gap of 2.0 eV, has (+2/+1) at 0.98 eV; (+1/0) at 1.48 eV. That puts (+2/+1) 0.98 eV and (+1/0) 0.48 eV below HSE06's conduction-band bottom.", "These further numbers aren't settled. By DD-RSH-CAM's own states, at +2, +1 and 0, (+2/+1) lies 0.97 eV above the valence-band top, and (+1/0) lies 0.53 eV below the conduction-band bottom. The energy of so spread an electron depends on the cell. At its one k-point, the perfect crystal's lowest empty level lies 0.59 eV above the conduction-band bottom, and the electron gains up to 0.25 eV by exchange with itself."]}, "run_times": ["HSE06 single point, with a search for lower states, in our DFT code, 2 runs (54 atoms): 19 to 39 s each on 8 vCPUs (AMD EPYC).", "HSE06 relaxation, with a search for lower states, in our DFT code, 4 runs (54 atoms): 28 to 213 s each on 8 vCPUs (AMD EPYC, Intel Xeon).", "HSE06 band edges of the host in our DFT code (2 atoms): 4 s on 16 vCPUs (AMD EPYC).", "DD-RSH-CAM single point, with a search for lower states, in our DFT code (54 atoms): 41 s on 8 vCPUs (AMD EPYC).", "DD-RSH-CAM relaxation, with a search for lower states, in our DFT code, 4 runs (54 atoms): 19 to 145 s each on 8 vCPUs (AMD EPYC).", "DD-RSH-CAM band edges of the host in our DFT code (2 atoms): 5 s on 16 vCPUs (AMD EPYC).", "HSE06 single point of a reference in our DFT code, 2 runs (2 to 12 atoms): 18 to 28 s each on 8 vCPUs (AMD EPYC).", "r²SCAN single point, with a search for lower states, in our DFT code, 4 runs (54 atoms): 25 to 89 s each on 8 vCPUs (AMD EPYC, Intel Xeon).", "r²SCAN single point of a reference in our DFT code, 2 runs (2 to 12 atoms): 3 to 5 s each on 8 vCPUs (AMD EPYC).", "G₀W₀ of the host in our DFT code (2 atoms): 19 s on 16 vCPUs (Intel Xeon).", "G₀W₀ of a doped supercell in our DFT code (54 atoms): 23 s on 16 vCPUs (AMD EPYC)."]}